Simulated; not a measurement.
{"formula": "Y2Co3Ga5", "space_group": "Ibam", "property": "electric field gradients and quadrupole couplings", "method": {"name": "r²SCAN", "program": "dft", "known_error": "In our tests on 74 crystals, none a known magnet or with a U, 83 quadrupole couplings lay typically 10% from the measured ones, but small ones can be far off, and in four salts with nearly degenerate d orbitals Fe's Mössbauer splittings were mostly 1.6 to 3 times too large."}, "notes": ["The gradients are for atoms at rest. Vzz is the tensor's principal value of largest size. A coupling is the size of eQVzz/h, for the isotope's tabulated quadrupole moment Q (Stone, IAEA, INDC(NDS)-0833, 2021). A site's number counts its element's sites in the structure's order.", "The remaining notes are on the crystal's structure and ground state.", "r²SCAN puts the magnetic metals Cr, Fe and Co too low in energy beside many of their compounds, so one that has been made can seem unstable, most of all where that element is among its competing phases.", "r²SCAN can give a metal moments that are too large, or that the real one lacks, and can choose the wrong order."], "caution": "Some of these results are doubtful; see the notes after them.", "values": {"sites": {"Y": {"Vzz_1e21_V_per_m2": 5.63, "asymmetry": 0.09}, "Co1": {"Vzz_1e21_V_per_m2": -3.88, "asymmetry": 0.46, "isotope": "59Co", "quadrupole_coupling_size_MHz": 39.4, "highest_NQR_line_MHz": 8.27}, "Co2": {"Vzz_1e21_V_per_m2": -3.13, "asymmetry": 0.49, "isotope": "59Co", "quadrupole_coupling_size_MHz": 31.8, "highest_NQR_line_MHz": 6.64}, "Ga1": {"Vzz_1e21_V_per_m2": -9.98, "asymmetry": 0.38, "Vzz_axis": "along b", "isotope": "69Ga", "quadrupole_coupling_size_MHz": 41.2, "highest_NQR_line_MHz": 21.1}, "Ga2": {"Vzz_1e21_V_per_m2": 7.2, "asymmetry": 0.69, "Vzz_axis": "at 74° to its shortest bond (to Co)", "isotope": "69Ga", "quadrupole_coupling_size_MHz": 29.8, "highest_NQR_line_MHz": 16.0}, "Ga3": {"Vzz_1e21_V_per_m2": -9.59, "asymmetry": 0.73, "isotope": "69Ga", "quadrupole_coupling_size_MHz": 39.7, "highest_NQR_line_MHz": 21.5}}}, "structure": {"cell": {"a": 9.636, "b": 12.345, "c": 5.472}, "sites": [["Y", "8j", 0.2252, 0.3586, 0], ["Co", "4a", 0, 0, 0.25], ["Co", "8j", 0.0861, 0.648, 0], ["Ga", "4b", 0.5, 0, 0.25], ["Ga", "8g", 0, 0.2072, 0.25], ["Ga", "8j", 0.1786, 0.0888, 0]], "relaxed_in": "r²SCAN", "starting_structure": "a calculated one from the Open Quantum Materials Database"}, "ground_state": {"method": "r²SCAN", "program": "dft", "energy_above_hull_meV_per_atom": 44, "magnetic_order": "ferrimagnetic"}, "notes_on_the_results": {"notes": ["By Löwdin's projections, Ga1's p orbital along the axis of Vzz holds 0.93 electrons, and the two across it 0.73 each on average; Ga2's p orbital along the axis of Vzz holds 0.69 electrons, and the two across it 0.86 each on average; Ga3's p orbital along the axis of Vzz holds 0.93 electrons, and the two across it 0.75 each on average. These counts move charge from anions to cations, so they compare only between sites with like neighbours, and to about 0.03 electron. In our tests an imbalance of under 0.2 electron followed the gradient poorly.", "At Y, Co1 and Co2, a coarser mesh of k-points may change the gradient by up to a quarter, or by 0.04 × 10²¹ V/m² where it is small.", "The gradients are those of the magnetic state, whose order, uneven filling of the orbitals or slight distortion can give a site a gradient or an asymmetry that the structure's symmetry forbids. Where it makes a site's atoms differ, the largest is given. Vzz runs from +5.39 to +5.63 at Y and from −3.13 to −3.00 at Co2. An NQR line leaves out the hyperfine field of that order, which would split it."]}, "run_times": {"this_property": ["r²SCAN single point with electric field gradients, 2 runs (20 atoms, spin-polarised): 3.8 min (576 k-points) and 4.8 min (288 k-points) on 16 vCPUs.", "r²SCAN single point (20 atoms, 288 k-points, spin-polarised): 6.6 min on 16 vCPUs (Intel Xeon).", "Together these used 4.0 vCPU-hours."]}}